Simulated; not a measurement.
{"formula": "Pu2Pd2In", "space_group": "P4/mbm", "property": "Raman spectrum", "method": {"name": "harmonic modes at Γ, from force constants by displacements in r²SCAN", "program": "The DFT code, with our own scripts for the modes and their symmetries", "known_error": "In our tests on 8 metals, half of 23 measured Raman lines were met within 2.1%, but three were 13 to 15% off."}, "notes": ["The lines' areas aren't calculated.", "The magnetic order has less symmetry than the atoms, and the modes are averaged over its domains, so any splitting that it causes is left out.", "Scattering by magnons is left out.", "The k-points can move a metal's low modes far: in our tests a denser mesh raised one by half in one metal, and made a large imaginary one real in another.", "The vibrations are calculated without spin–orbit coupling, which can shift them with such heavy atoms.", "We haven't tested the vibrations of any compound of Np, Pu, Am or Cm against measurement.", "The remaining notes are on the crystal's structure and ground state.", "A partly filled 5f shell has several states in r²SCAN, and a calculation can end in one that is up to 0.1 eV per atom above the lowest, with another gap and another ranking of the magnetic orders. In our tests, r²SCAN's volumes for metals with moments on plutonium ran from 6% too small to 10% too large.", "The ground state's moments on plutonium are the spins alone, without the orbital moments that spin–orbit coupling brings. The real moments on plutonium, and their order, may be quite different, and in many such metals they vanish.", "DFT can miss strong correlation in the 5f bands of plutonium, so the real states at the Fermi level may be quite different.", "r²SCAN can give a metal moments that are too large, or that the real one lacks, and can choose the wrong order."], "caution": "Some of these results are doubtful; see the notes after them.", "structure": {"cell": {"a": 7.675, "c": 3.89}, "sites": [["Pu", "4g", 0.1769, 0.6769, 0], ["Pd", "4h", 0.372, 0.872, 0.5], ["In", "2b", 0, 0, 0.5]], "relaxed_in": "r²SCAN", "starting_structure": "a calculated one from the Materials Project"}, "values": {"lines_allowed_by_symmetry": 8, "strongest_line_cm-1": null, "strongest_line_percent_of_area": null, "strongest_line_efficiency_1e-9_per_cm_per_sr": null, "total_efficiency_1e-9_per_cm_per_sr": null, "lines": [{"frequency_cm-1": 56, "symmetry": "B1g", "kinetic_energy_and_motion": "Pu 73%, Pd 27%"}, {"frequency_cm-1": 63, "symmetry": "Eg", "kinetic_energy_and_motion": "Pu 78%, Pd 22%"}, {"frequency_cm-1": 65, "symmetry": "A1g", "kinetic_energy_and_motion": "Pu 90%"}, {"frequency_cm-1": 71, "symmetry": "B1g", "kinetic_energy_and_motion": "Pd 73%, Pu 27%"}, {"frequency_cm-1": 103, "symmetry": "Eg", "kinetic_energy_and_motion": "Pd 78%, Pu 22%"}, {"frequency_cm-1": 106, "symmetry": "B2g", "kinetic_energy_and_motion": "Pu 97%"}, {"frequency_cm-1": 152, "symmetry": "B2g", "kinetic_energy_and_motion": "Pd 97%"}, {"frequency_cm-1": 157, "symmetry": "A1g", "kinetic_energy_and_motion": "Pd 90%"}], "optical_modes_by_where_symmetry_allows_them": {"Raman": "2A1g + 2B1g + 2B2g + 2Eg", "infrared": "2A2u + 5Eu", "neither Raman nor infrared": "A1u + 2A2g + 2B1u"}}, "ground_state": {"method": "r²SCAN", "program": "dft", "energy_above_hull_meV_per_atom": 0, "magnetic_order": "antiferromagnetic"}, "notes_on_the_results": {"notes": ["In r²SCAN the crystal has no gap, so any laser would be in resonance.", "A separate calculation of its harmonic spectrum, by frozen waves, found no imaginary mode at its own wavevectors.", "The remaining notes are on the crystal's structure and ground state.", "In its magnetic order, a distortion strains the crystal by up to 0.2% and shifts atoms by up to 0.03 Å, which is averaged out in the structure that is given."]}, "run_times": {"this_property": ["r²SCAN finite-difference Γ-point phonons with their ground state (20 atoms, 200 k-points, spin-polarised): 7.0 h on 16 vCPUs (Intel Xeon)."]}}